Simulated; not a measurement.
{"formula": "Rb2Pd3Se4", "space_group": "Fddd", "property": "point defect", "of": {"defect": "interstitial H"}, "method": {"name": "r²SCAN+rVV10 supercell at one k-point, searched from several starting structures in PBEsol, corrected for its size, and set against HSE06's band edges", "program": "VASP 6.6.1, with our DFT code for the band edges and the permittivity, and pydefect 0.10.1 for the correction"}, "notes": ["Charges from +1 to −1 were calculated, in a supercell of 54 atoms whose images lie 11.0 Å apart. There, at one mean-value k-point, away from Γ, VASP relaxed ten defect structures with PBEsol, and then, with r²SCAN+rVV10, the best at each charge that the defect held. A relaxation stops, often at its first step in the second functional, once it is predicted to gain under 4 meV more in the first or 8 meV in the second, and that gain is counted. One that runs out of steps may have up to 50 meV left. The size correction (after Kumagai and Oba) uses a static permittivity of 8.7 to 10.7 by axis.", "H₂ is taken as no richer than at 1000 K and 1 bar, and all else is at 0 K."], "caution": "Some of these results are doubtful; see the notes after them.", "structure": {"origin_choice": 2, "cell": {"a": 6.36, "b": 11.051, "c": 26.861}, "sites": [["Rb", "16g", 0.125, 0.125, 0.5502], ["Pd", "8a", 0.125, 0.125, 0.125], ["Pd", "16g", 0.125, 0.125, 0.3746], ["Se", "32h", 0.1217, 0.2914, 0.0637]], "relaxed_in": "r²SCAN+rVV10", "starting_structure": "a calculated one from the Materials Project"}, "values": {"host_band_gap_eV": 1.63, "stable_charges": [1, 0], "transition_levels": [{"charges": "+1/0", "above_valence_band_eV": 0.9, "below_conduction_band_eV": 0.73}], "formation_energy_with_fermi_level_at_valence_band_top_eV": {"+1": 1.01, "0": 1.91, "-1": 3.76}, "formation_energy_with_fermi_level_in_mid_gap_eV": 1.82, "growth_for_these_energies": {"favours_the_defect": "most", "chemical_potentials_from_elements_at_0_K_eV": {"H": -0.71}, "in_equilibrium_with": ["H₂ gas at 1000 K and 1 bar"]}, "unpaired_electrons": {"+1": 0, "0": 1}, "capture_of_a_carrier": {"charge_before": 0, "captures": "hole", "zero_phonon_line_eV": 0.9, "relaxation_energy_eV": 0.06, "mean_phonon_energy_meV": null, "huang_rhys_factor": null, "classical_barrier_to_nonradiative_capture_eV": null, "emission_peak_if_radiative_eV": 0.84, "emission_width_at_300_K_eV": 0.13}}, "ground_state": {"method": "r²SCAN+rVV10", "program": "our DFT code", "energy_above_hull_meV_per_atom": 0, "magnetic_order": "none"}, "notes_on_the_results": {"notes": ["Aligned by the mean electrostatic potential, HSE06's valence-band top lies 0.32 eV below r²SCAN+rVV10's, and its conduction-band bottom 0.27 eV above r²SCAN+rVV10's, whose gap is 1.04 eV with the supercell's settings. Unless it is said below, a deep level stays put while those edges move, so its depth changes by that edge's shift.", "No negative state was found to be stable in the gap (though the crossing (0/−1) lies only 0.22 eV inside the conduction band).", "At a charge of +1, it has 2 Pd at 1.71 Å. At a charge of 0, with one unpaired electron and 34% of the atoms' spin on two Pd, it has 2 Pd at 1.69 Å.", "At a charge of 0 the defect can capture a hole from the valence-band top, which frees 0.90 eV. The atoms then rearrange, by 8.5 amu^½ Å in mass-weighted distance, and give 0.06 eV to phonons, so the emission peaks at 0.84 eV. Of that relaxation, 0.03 eV is the correction for the cell's size, mostly for the ions' polarisation beyond it. The motion and its forces are only those within the cell. An atom moves by 1.5 Å or more, so that distance is too long if a like site lies nearer. They relax too little within the cell for the phonons' energy to be told from noise, but by a classical estimate the band is 0.13 eV wide at half its height at 300 K. As it came, that energy is 46 meV, for a Huang–Rhys factor of 1.3, which is only for information. The two states' parabolas cross 3.0 eV up, which is the classical barrier to capture without light. Any error in HSE06's gap passes into these energies. One pair of parabolas doesn't describe so long a move, so the phonons' energy, the Huang–Rhys factor and the barrier can't be trusted. With so little relaxation the barrier can't be told from noise either. In our tests in GaN, this method's emission peaks were 0.15 to 0.9 eV too low.", "These further numbers aren't settled. At a charge of 0 the search for a trapped electron found one that is bound by 0.76 eV, but only 23% of it lies on its leading atom. The distortion that traps the electron costs 0.16 eV, so that its light would peak at 0.71 eV.", "At a charge of −1, where it isn't stable, the last carriers may be the band's own, which only so small a cell holds near the defect. Only its likeliest places were calculated, so a lower one may have been missed. Only the nearest neighbours are listed, so longer bonds may be left out.", "The remaining notes are on the crystal's structure and ground state.", "At its size, the gap in r²SCAN+rVV10 is typically 20 to 40% too narrow, by our tests, and can be under half the real one."], "on_the_method": {"known_error": "This sort of defect wasn't checked systematically, but donors' levels deeper than 0.1 eV were 0.4 eV from measured ones on average, and anion vacancies' 0.6 eV; formation energies were 0.5 eV off for Schottky and Frenkel pairs, nearly all in halides, and a like calculation of neutral oxygen vacancies was 0.8 eV off."}}, "run_times": {"this_property": ["Our DFT code, r²SCAN single point, 2 runs (18 atoms): 17 s (20 k-points) and 32 s (96 k-points) on 4 vCPUs (AMD EPYC).", "Our DFT code, r²SCAN single point with band energies, 3 runs (18 atoms, 20 k-points): from 12 s (bands at 34 k-points) to 15 s (bands at 43 k-points) on 16 vCPUs (AMD EPYC), summing to 40 s.", "Our DFT code, HSE06 single point with band energies (18 atoms, 50 k-points, bands at 4 k-points): 5.9 min on 32 vCPUs (AMD EPYC).", "Our DFT code, r²SCAN single point with band energies (18 atoms, 75 k-points, bands at 4 k-points): 14 s on 4 vCPUs (AMD EPYC).", "Our DFT code, r²SCAN DFPT Γ-point phonons, permittivity and Born charges with their ground state (18 atoms, 75 k-points, further k-points of its own for the field's response): 2.0 min on 16 vCPUs (AMD EPYC).", "pydefect, finite-size charge corrections, 15 runs: 1 to 3 s each on 4 vCPUs, summing to 29 s.", "Its runs, timed or not, include those on the perfect crystal, and any on an element, but not those behind its hull of competing phases."]}}